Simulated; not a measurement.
{"material": "amorphous Ba₀.₇Sr₀.₃O₁ on 4H-SiC", "family": "amorphous insulators on GaN and silicon carbide", "design": {"channel": "4H-SiC", "host": "Ba", "guest": "Sr", "share": 0.3, "nitrogen": 0}, "what": "one periodic stack of partly crystallised Ba₀.₇Sr₀.₃O₁ and 4H-SiC(0001), with two interfaces", "formula": "Ba30Sr13C120H24O55Si120", "method": "Quenched from the melt with the learned potential PET-MAD, and partly relaxed in r²SCAN with the channel's inner planes held. The barriers use this stack's line-up, HSE06 edges for the channel, and dielectric-dependent PBE0 edges for the vibrating glass. The channel is two mirrored halves, whose backs are capped with hydrogen and face each other across a gap.", "check_against_measurements": {"summary": "Barriers for holes were compared with 18 photoemission values from three groups, mostly of simple oxides on GaN. A change of insulator within one group's values was 0.63 eV off, against 1.03 eV for predicting no change, but among the metal oxides alone it was hardly better than predicting no change. Barriers for electrons failed the same check (1.6 eV off, no better than no change), and oxynitrides, the interface's own dipole and the other properties are unchecked.", "properties": {"barrier for holes": {"bar": "missed, with an error in a change of 0.63 eV, where 0.5 was allowed and predicting no change gives 1.03", "least_change_taken_as_resolved": "0.65 eV"}}, "failed": {"barrier for electrons": "an error in a change of 1.63 eV, against a bar of 0.50 and 1.60 for predicting no change"}}, "known_limit": "Against 12 measured cases on GaN and SiC, ten of this method's conduction edges were within about 0.8 eV, as often high as low. MgO's was about 3 eV too low, and that of an oxide of Al and Ti 1.5 eV too high. So a change in the barrier for electrons between insulators was no better than predicting none.", "caveats": ["By our own rule, a cell is partly crystallised if its cations' strongest Bragg peak is over half a perfect crystal's. Glassy ones have 0.15 to 0.4 of it, and some lie between.", "The hybrid's gaps of these glasses can miss those of real films by about 2 eV either way. Silica's is 9.9 eV against a measured 8.9 (Afanas'ev and Stesmans, 2000), and MgO's barriers on GaN are 2.3 eV for holes and 0.1 for electrons, against a measured 1.2 and 2.8 (Supardan and colleagues, 2019)."], "quench_ps": 13.8, "partly_crystallised": true, "strongest_bragg_peak_of_the_cations": 0.659, "barriers_ev": {"electrons": -0.517, "holes": 1.005}, "r2scan_gap_at_one_k_point_ev": 1.658, "largest_force_left_ev_angstrom": 0.046, "structure_from_learned_potential": {"lattice_angstrom": [[9.228, 5.328, 0.0], [-9.228, 5.328, 0.0], [0.0, 0.0, 54.06]], "sites_fractional": [["Si", 0.0, 0.5027, 0.4995], ["Si", 0.1603, 0.8348, 0.5076], ["Si", 0.9978, 0.0013, 0.4967], ["Si", 0.1668, 0.3364, 0.508], ["Si", 0.3341, 0.6729, 0.5084], ["Si", 0.3304, 0.1627, 0.5093], ["Si", 0.4964, 0.5022, 0.5096], ["Si", 0.6677, 0.8386, 0.5086], ["Si", 0.4995, 0.0021, 0.5076], ["Si", 0.6649, 0.3307, 0.5093], ["Si", 0.8285, 0.6706, 0.5088], ["Si", 0.8355, 0.1713, 0.5079], ["C", 0.1665, 0.671, 0.4951], ["C", 0.3297, 0.9989, 0.4957], ["C", 0.1673, 0.1693, 0.4953], ["C", 0.3316, 0.5028, 0.4963], ["C", 0.5008, 0.8357, 0.4958], ["C", 0.4979, 0.3332, 0.4973], ["C", 0.6637, 0.6684, 0.4964], ["C", 0.8317, 0.0039, 0.4946], ["C", 0.6683, 0.169, 0.4957], ["C", 0.8311, 0.5025, 0.4963], ["C", 0.9949, 0.832, 0.4944], ["C", 0.0012, 0.3356, 0.4949], ["Si", 0.1683, 0.6684, 0.4598], ["Si", 0.3334, 0.0003, 0.4609], ["Si", 0.169, 0.1687, 0.4597], ["Si", 0.3339, 0.5011, 0.4612], ["Si", 0.5002, 0.8331, 0.461], ["Si", 0.4996, 0.3328, 0.4616], ["Si", 0.6651, 0.6665, 0.4613], ["Si", 0.8309, 0.0001, 0.4595], ["Si", 0.6664, 0.1671, 0.4609], ["Si", 0.8313, 0.4998, 0.4602], ["Si", 0.9989, 0.8318, 0.4594], ["Si", 0.0003, 0.3333, 0.4597], ["C", 0.1667, 0.5, 0.4488], ["C", 0.3333, 0.8333, 0.4488], ["C", 0.1667, 1.0, 0.4488], ["C", 0.3333, 0.3333, 0.4488], ["C", 0.5, 0.6667, 0.4488], ["C", 0.5, 0.1667, 0.4488], ["C", 0.6667, 0.5, 0.4488], ["C", 0.8333, 0.8333, 0.4488], ["C", 0.6667, 1.0, 0.4488], ["C", 0.8333, 0.3333, 0.4488], ["C", 0.0, 0.6667, 0.4488], ["C", 0.0, 0.1667, 0.4488], ["Si", 0.1667, 0.5, 0.4138], ["Si", 0.3333, 0.8333, 0.4138], ["Si", 0.1667, 1.0, 0.4138], ["Si", 0.3333, 0.3333, 0.4138], ["Si", 0.5, 0.6667, 0.4138], ["Si", 0.5, 0.1667, 0.4138], ["Si", 0.6667, 0.5, 0.4138], ["Si", 0.8333, 0.8333, 0.4138], ["Si", 0.6667, 1.0, 0.4138], ["Si", 0.8333, 0.3333, 0.4138], ["Si", 0.0, 0.6667, 0.4138], ["Si", 0.0, 0.1667, 0.4138], ["C", 0.1667, 0.6667, 0.4021], ["C", 0.3333, 0.0, 0.4021], ["C", 0.1667, 0.1667, 0.4021], ["C", 0.3333, 0.5, 0.4021], ["C", 0.5, 0.8333, 0.4021], ["C", 0.5, 0.3333, 0.4021], ["C", 0.6667, 0.6667, 0.4021], ["C", 0.8333, 0.0, 0.4021], ["C", 0.6667, 0.1667, 0.4021], ["C", 0.8333, 0.5, 0.4021], ["C", 0.0, 0.8333, 0.4021], ["C", 0.0, 0.3333, 0.4021], ["Si", 0.1667, 0.6667, 0.3672], ["Si", 0.3333, 0.0, 0.3672], ["Si", 0.1667, 0.1667, 0.3672], ["Si", 0.3333, 0.5, 0.3672], ["Si", 0.5, 0.8333, 0.3672], ["Si", 0.5, 0.3333, 0.3672], ["Si", 0.6667, 0.6667, 0.3672], ["Si", 0.8333, 0.0, 0.3672], ["Si", 0.6667, 0.1667, 0.3672], ["Si", 0.8333, 0.5, 0.3672], ["Si", 0.0, 0.8333, 0.3672], ["Si", 0.0, 0.3333, 0.3672], ["C", 1.0, 0.5, 0.3557], ["C", 0.1667, 0.8333, 0.3557], ["C", 0.0, 0.0, 0.3557], ["C", 0.1667, 0.3333, 0.3557], ["C", 0.3333, 0.6667, 0.3557], ["C", 0.3333, 0.1667, 0.3557], ["C", 0.5, 0.5, 0.3557], ["C", 0.6667, 0.8333, 0.3557], ["C", 0.5, 1.0, 0.3557], ["C", 0.6667, 0.3333, 0.3557], ["C", 0.8333, 0.6667, 0.3557], ["C", 0.8333, 0.1667, 0.3557], ["Si", 1.0, 0.5, 0.3206], ["Si", 0.1667, 0.8333, 0.3206], ["Si", 0.0, 0.0, 0.3206], ["Si", 0.1667, 0.3333, 0.3206], ["Si", 0.3333, 0.6667, 0.3206], ["Si", 0.3333, 0.1667, 0.3206], ["Si", 0.5, 0.5, 0.3206], ["Si", 0.6667, 0.8333, 0.3206], ["Si", 0.5, 1.0, 0.3206], ["Si", 0.6667, 0.3333, 0.3206], ["Si", 0.8333, 0.6667, 0.3206], ["Si", 0.8333, 0.1667, 0.3206], ["C", 0.1667, 0.6667, 0.309], ["C", 0.3333, 0.0, 0.309], ["C", 0.1667, 0.1667, 0.309], ["C", 0.3333, 0.5, 0.309], ["C", 0.5, 0.8333, 0.309], ["C", 0.5, 0.3333, 0.309], ["C", 0.6667, 0.6667, 0.309], ["C", 0.8333, 0.0, 0.309], ["C", 0.6667, 0.1667, 0.309], ["C", 0.8333, 0.5, 0.309], ["C", 0.0, 0.8333, 0.309], ["C", 0.0, 0.3333, 0.309], ["H", 0.1667, 0.6667, 0.2892], ["H", 0.3333, 0.0, 0.2892], ["H", 0.1667, 0.1667, 0.2892], ["H", 0.3333, 0.5, 0.2892], ["H", 0.5, 0.8333, 0.2892], ["H", 0.5, 0.3333, 0.2892], ["H", 0.6667, 0.6667, 0.2892], ["H", 0.8333, 0.0, 0.2892], ["H", 0.6667, 0.1667, 0.2892], ["H", 0.8333, 0.5, 0.2892], ["H", 0.0, 0.8333, 0.2892], ["H", 0.0, 0.3333, 0.2892], ["Si", 0.0005, 0.5031, 0.9983], ["Si", 0.1662, 0.8331, 0.0101], ["Si", 0.0055, 0.0003, 0.9982], ["Si", 0.1693, 0.3321, 0.9981], ["Si", 0.3375, 0.6689, 0.9989], ["Si", 0.331, 0.1647, 0.9977], ["Si", 0.5011, 0.5012, 0.9985], ["Si", 0.6695, 0.8453, 0.9981], ["Si", 0.4943, 0.9937, 0.9989], ["Si", 0.6633, 0.3316, 0.9981], ["Si", 0.8329, 0.663, 0.9969], ["Si", 0.8327, 0.168, 0.0076], ["C", 0.1673, 0.6654, 0.0121], ["C", 0.3337, 0.0014, 0.0125], ["C", 0.1673, 0.1663, 0.0111], ["C", 0.333, 0.4997, 0.0109], ["C", 0.5013, 0.8343, 0.0117], ["C", 0.4985, 0.3319, 0.0108], ["C", 0.67, 0.6727, 0.0096], ["C", 0.8388, 0.003, 0.0118], ["C", 0.6626, 0.1639, 0.0112], ["C", 0.8324, 0.4986, 0.0106], ["C", 0.9971, 0.8311, 0.0114], ["C", 0.0019, 0.3365, 0.011], ["Si", 0.1668, 0.665, 0.0473], ["Si", 0.3348, 0.0019, 0.0474], ["Si", 0.1676, 0.1675, 0.0458], ["Si", 0.3341, 0.4997, 0.0458], ["Si", 0.5005, 0.8328, 0.0462], ["Si", 0.4995, 0.3338, 0.0456], ["Si", 0.6667, 0.6672, 0.0452], ["Si", 0.8343, 0.9997, 0.047], ["Si", 0.6651, 0.1662, 0.0469], ["Si", 0.8323, 0.4999, 0.0456], ["Si", 0.9977, 0.8328, 0.047], ["Si", 0.0012, 0.3346, 0.0468], ["C", 0.1667, 0.5, 0.0581], ["C", 0.3333, 0.8333, 0.0581], ["C", 0.1667, 1.0, 0.0581], ["C", 0.3333, 0.3333, 0.0581], ["C", 0.5, 0.6667, 0.0581], ["C", 0.5, 0.1667, 0.0581], ["C", 0.6667, 0.5, 0.0581], ["C", 0.8333, 0.8333, 0.0581], ["C", 0.6667, 1.0, 0.0581], ["C", 0.8333, 0.3333, 0.0581], ["C", 0.0, 0.6667, 0.0581], ["C", 0.0, 0.1667, 0.0581], ["Si", 0.1667, 0.5, 0.0932], ["Si", 0.3333, 0.8333, 0.0932], ["Si", 0.1667, 1.0, 0.0932], ["Si", 0.3333, 0.3333, 0.0932], ["Si", 0.5, 0.6667, 0.0932], ["Si", 0.5, 0.1667, 0.0932], ["Si", 0.6667, 0.5, 0.0932], ["Si", 0.8333, 0.8333, 0.0932], ["Si", 0.6667, 1.0, 0.0932], ["Si", 0.8333, 0.3333, 0.0932], ["Si", 0.0, 0.6667, 0.0932], ["Si", 0.0, 0.1667, 0.0932], ["C", 0.1667, 0.6667, 0.1048], ["C", 0.3333, 0.0, 0.1048], ["C", 0.1667, 0.1667, 0.1048], ["C", 0.3333, 0.5, 0.1048], ["C", 0.5, 0.8333, 0.1048], ["C", 0.5, 0.3333, 0.1048], ["C", 0.6667, 0.6667, 0.1048], ["C", 0.8333, 0.0, 0.1048], ["C", 0.6667, 0.1667, 0.1048], ["C", 0.8333, 0.5, 0.1048], ["C", 0.0, 0.8333, 0.1048], ["C", 0.0, 0.3333, 0.1048], ["Si", 0.1667, 0.6667, 0.1397], ["Si", 0.3333, 0.0, 0.1397], ["Si", 0.1667, 0.1667, 0.1397], ["Si", 0.3333, 0.5, 0.1397], ["Si", 0.5, 0.8333, 0.1397], ["Si", 0.5, 0.3333, 0.1397], ["Si", 0.6667, 0.6667, 0.1397], ["Si", 0.8333, 0.0, 0.1397], ["Si", 0.6667, 0.1667, 0.1397], ["Si", 0.8333, 0.5, 0.1397], ["Si", 0.0, 0.8333, 0.1397], ["Si", 0.0, 0.3333, 0.1397], ["C", 1.0, 0.5, 0.1513], ["C", 0.1667, 0.8333, 0.1513], ["C", 0.0, 0.0, 0.1513], ["C", 0.1667, 0.3333, 0.1513], ["C", 0.3333, 0.6667, 0.1513], ["C", 0.3333, 0.1667, 0.1513], ["C", 0.5, 0.5, 0.1513], ["C", 0.6667, 0.8333, 0.1513], ["C", 0.5, 1.0, 0.1513], ["C", 0.6667, 0.3333, 0.1513], ["C", 0.8333, 0.6667, 0.1513], ["C", 0.8333, 0.1667, 0.1513], ["Si", 1.0, 0.5, 0.1863], ["Si", 0.1667, 0.8333, 0.1863], ["Si", 0.0, 0.0, 0.1863], ["Si", 0.1667, 0.3333, 0.1863], ["Si", 0.3333, 0.6667, 0.1863], ["Si", 0.3333, 0.1667, 0.1863], ["Si", 0.5, 0.5, 0.1863], ["Si", 0.6667, 0.8333, 0.1863], ["Si", 0.5, 1.0, 0.1863], ["Si", 0.6667, 0.3333, 0.1863], ["Si", 0.8333, 0.6667, 0.1863], ["Si", 0.8333, 0.1667, 0.1863], ["C", 0.1667, 0.6667, 0.198], ["C", 0.3333, 0.0, 0.198], ["C", 0.1667, 0.1667, 0.198], ["C", 0.3333, 0.5, 0.198], ["C", 0.5, 0.8333, 0.198], ["C", 0.5, 0.3333, 0.198], ["C", 0.6667, 0.6667, 0.198], ["C", 0.8333, 0.0, 0.198], ["C", 0.6667, 0.1667, 0.198], ["C", 0.8333, 0.5, 0.198], ["C", 0.0, 0.8333, 0.198], ["C", 0.0, 0.3333, 0.198], ["H", 0.1667, 0.6667, 0.2178], ["H", 0.3333, 0.0, 0.2178], ["H", 0.1667, 0.1667, 0.2178], ["H", 0.3333, 0.5, 0.2178], ["H", 0.5, 0.8333, 0.2178], ["H", 0.5, 0.3333, 0.2178], ["H", 0.6667, 0.6667, 0.2178], ["H", 0.8333, 0.0, 0.2178], ["H", 0.6667, 0.1667, 0.2178], ["H", 0.8333, 0.5, 0.2178], ["H", 0.0, 0.8333, 0.2178], ["H", 0.0, 0.3333, 0.2178], ["Ba", 0.9821, 0.3816, 0.8089], ["O", 0.0148, 0.9929, 0.5984], ["O", 0.071, 0.2401, 0.6542], ["O", 0.6965, 0.5794, 0.7626], ["Sr", 0.2178, 0.5162, 0.9377], ["Ba", 0.0332, 0.05, 0.5543], ["O", 0.1558, 0.3208, 0.5375], ["O", 0.6058, 0.8366, 0.6072], ["Ba", 0.4151, 0.7021, 0.8832], ["Ba", 0.144, 0.7212, 0.6816], ["O", 0.5021, 0.5024, 0.9688], ["Ba", 0.0499, 0.0364, 0.6839], ["Ba", 0.8411, 0.0614, 0.6263], ["O", 0.0942, 0.4497, 0.7147], ["Sr", 0.5034, 0.5939, 0.629], ["O", 0.4694, 0.9864, 0.97], ["O", 0.4814, 0.678, 0.832], ["O", 0.1614, 0.7319, 0.7653], ["Ba", 0.766, 0.2591, 0.8814], ["Sr", 0.7412, 0.5454, 0.6808], ["Ba", 0.6836, 0.0826, 0.5699], ["Ba", 0.3179, 0.7446, 0.8025], ["O", 0.8438, 0.6609, 0.9671], ["O", 0.5036, 0.65, 0.7143], ["Ba", 0.105, 0.0433, 0.7975], ["Ba", 0.6426, 0.741, 0.7895], ["O", 0.2927, 0.7778, 0.9177], ["Ba", 0.6601, 0.7016, 0.9404], ["O", 0.6781, 0.3357, 0.5391], ["O", 0.2645, 0.1975, 0.7106], ["O", 0.3589, 0.6679, 0.6558], ["O", 0.8329, 0.6758, 0.5383], ["Ba", 0.6088, 0.178, 0.786], ["Sr", 0.5583, 0.8799, 0.6913], ["O", 0.0186, 0.515, 0.9688], ["Ba", 0.6694, 0.6993, 0.5717], ["O", 0.924, 0.3009, 0.92], ["Sr", 0.2777, 0.503, 0.5658], ["Ba", 0.2961, 0.4421, 0.6853], ["Ba", 0.5457, 0.0279, 0.9268], ["Sr", 0.9302, 0.1446, 0.9506], ["O", 0.5195, 0.4055, 0.6555], ["Ba", 0.4617, 0.1674, 0.686], ["O", 0.1277, 0.8229, 0.5365], ["O", 0.6128, 0.287, 0.9126], ["O", 0.1386, 0.6663, 0.5957], ["Ba", 0.783, 0.8056, 0.7306], ["O", 0.3708, 0.4242, 0.5976], ["O", 0.3296, 0.6792, 0.9698], ["O", 0.3535, 0.1861, 0.7796], ["O", 0.8237, 0.0484, 0.7059], ["Sr", 0.6842, 0.3341, 0.6246], ["Sr", 0.2996, 0.6552, 0.7383], ["O", 0.9974, 0.986, 0.9689], ["O", 0.6944, 0.8669, 0.5378], ["Ba", 0.9151, 0.5194, 0.5633], ["O", 0.751, 0.5379, 0.5957], ["O", 0.7473, 0.2259, 0.8286], ["O", 0.686, 0.8903, 0.9691], ["O", 0.3076, 0.1488, 0.5389], ["O", 0.432, 0.5418, 0.9152], ["Ba", 0.3047, 0.8915, 0.5681], ["Ba", 0.0855, 0.4627, 0.6275], ["O", 0.3207, 0.6842, 0.5378], ["O", 0.193, 0.9376, 0.6519], ["Sr", 0.8275, 0.4448, 0.9393], ["Ba", 0.692, 0.9732, 0.8381], ["Sr", 0.4926, 0.319, 0.5676], ["O", 0.3193, 0.1422, 0.9684], ["O", 0.6306, 0.0894, 0.6593], ["Ba", 0.3779, 0.4156, 0.8136], ["Ba", 0.9896, 0.7567, 0.6187], ["O", 0.4666, 0.1367, 0.5995], ["Sr", 0.4398, 0.3235, 0.9373], ["O", 0.904, 0.5019, 0.6549], ["O", 0.4877, 0.5059, 0.5396], ["Sr", 0.8546, 0.2767, 0.6846], ["Ba", 0.2145, 0.9627, 0.7418], ["O", 0.946, 0.7576, 0.7041], ["O", 0.6233, 0.9734, 0.8817], ["O", 0.8609, 0.1785, 0.537], ["Ba", 0.4548, 0.4066, 0.7449], ["O", 0.5004, 0.0097, 0.5369], ["O", 0.6989, 0.3574, 0.7073], ["Ba", 0.2616, 0.1795, 0.623], ["O", 0.6583, 0.3169, 0.9687], ["O", 0.3807, 0.5704, 0.7765], ["Ba", 0.8957, 0.5252, 0.744], ["O", 0.1204, 0.2594, 0.8167], ["Sr", 0.9738, 0.2085, 0.7404], ["Ba", 0.4266, 0.9081, 0.6299], ["O", 0.8683, 0.307, 0.7686], ["O", 0.8589, 0.2743, 0.6036], ["O", 0.5577, 0.931, 0.7937], ["O", 0.1539, 0.3231, 0.9685], ["Ba", 0.1951, 0.8316, 0.9534], ["O", 0.9702, 0.9972, 0.7599], ["O", 0.3573, 0.8853, 0.7113]]}, "structure_after_r2scan": {"lattice_angstrom": [[9.228, 5.328, 0.0], [-9.228, 5.328, 0.0], [0.0, 0.0, 54.06]], "sites_fractional": [["Si", 0.0014, 0.5022, 0.4991], ["Si", 0.1642, 0.8384, 0.5075], ["Si", 0.9981, 0.0007, 0.4982], ["Si", 0.1666, 0.3348, 0.5083], ["Si", 0.334, 0.6696, 0.5085], ["Si", 0.3331, 0.164, 0.5087], ["Si", 0.4988, 0.4996, 0.5096], ["Si", 0.6695, 0.8349, 0.5089], ["Si", 0.5003, 0.0008, 0.5081], ["Si", 0.6651, 0.3296, 0.5084], ["Si", 0.833, 0.6664, 0.5082], ["Si", 0.8341, 0.1714, 0.508], ["C", 0.1677, 0.6715, 0.4954], ["C", 0.333, 0.0, 0.4955], ["C", 0.1676, 0.1684, 0.4953], ["C", 0.333, 0.501, 0.4965], ["C", 0.5019, 0.8339, 0.4963], ["C", 0.4991, 0.3331, 0.4967], ["C", 0.6664, 0.6664, 0.4966], ["C", 0.8321, 0.0032, 0.4951], ["C", 0.6671, 0.1667, 0.4955], ["C", 0.832, 0.4996, 0.4953], ["C", 0.997, 0.8325, 0.4944], ["C", 0.0016, 0.3346, 0.4949], ["Si", 0.1684, 0.6685, 0.4599], ["Si", 0.3339, 0.0005, 0.4609], ["Si", 0.1687, 0.1682, 0.4599], ["Si", 0.334, 0.5006, 0.4614], ["Si", 0.5005, 0.8327, 0.4613], ["Si", 0.4997, 0.3326, 0.4615], ["Si", 0.6656, 0.6662, 0.4614], ["Si", 0.8311, 1.0, 0.4598], ["Si", 0.6661, 0.1663, 0.461], ["Si", 0.8315, 0.4992, 0.4599], ["Si", 0.9992, 0.8324, 0.4595], ["Si", 0.0002, 0.333, 0.4598], ["C", 0.1667, 0.5, 0.4488], ["C", 0.3333, 0.8333, 0.4488], ["C", 0.1667, 1.0, 0.4488], ["C", 0.3333, 0.3333, 0.4488], ["C", 0.5, 0.6667, 0.4488], ["C", 0.5, 0.1667, 0.4488], ["C", 0.6667, 0.5, 0.4488], ["C", 0.8333, 0.8333, 0.4488], ["C", 0.6667, 1.0, 0.4488], ["C", 0.8333, 0.3333, 0.4488], ["C", 0.0, 0.6667, 0.4488], ["C", 0.0, 0.1667, 0.4488], ["Si", 0.1667, 0.5, 0.4138], ["Si", 0.3333, 0.8333, 0.4138], ["Si", 0.1667, 1.0, 0.4138], ["Si", 0.3333, 0.3333, 0.4138], ["Si", 0.5, 0.6667, 0.4138], ["Si", 0.5, 0.1667, 0.4138], ["Si", 0.6667, 0.5, 0.4138], ["Si", 0.8333, 0.8333, 0.4138], ["Si", 0.6667, 1.0, 0.4138], ["Si", 0.8333, 0.3333, 0.4138], ["Si", 0.0, 0.6667, 0.4138], ["Si", 0.0, 0.1667, 0.4138], ["C", 0.1667, 0.6667, 0.4021], ["C", 0.3333, 0.0, 0.4021], ["C", 0.1667, 0.1667, 0.4021], ["C", 0.3333, 0.5, 0.4021], ["C", 0.5, 0.8333, 0.4021], ["C", 0.5, 0.3333, 0.4021], ["C", 0.6667, 0.6667, 0.4021], ["C", 0.8333, 0.0, 0.4021], ["C", 0.6667, 0.1667, 0.4021], ["C", 0.8333, 0.5, 0.4021], ["C", 0.0, 0.8333, 0.4021], ["C", 0.0, 0.3333, 0.4021], ["Si", 0.1667, 0.6667, 0.3672], ["Si", 0.3333, 0.0, 0.3672], ["Si", 0.1667, 0.1667, 0.3672], ["Si", 0.3333, 0.5, 0.3672], ["Si", 0.5, 0.8333, 0.3672], ["Si", 0.5, 0.3333, 0.3672], ["Si", 0.6667, 0.6667, 0.3672], ["Si", 0.8333, 0.0, 0.3672], ["Si", 0.6667, 0.1667, 0.3672], ["Si", 0.8333, 0.5, 0.3672], ["Si", 0.0, 0.8333, 0.3672], ["Si", 0.0, 0.3333, 0.3672], ["C", 1.0, 0.5, 0.3557], ["C", 0.1667, 0.8333, 0.3557], ["C", 0.0, 0.0, 0.3557], ["C", 0.1667, 0.3333, 0.3557], ["C", 0.3333, 0.6667, 0.3557], ["C", 0.3333, 0.1667, 0.3557], ["C", 0.5, 0.5, 0.3557], ["C", 0.6667, 0.8333, 0.3557], ["C", 0.5, 1.0, 0.3557], ["C", 0.6667, 0.3333, 0.3557], ["C", 0.8333, 0.6667, 0.3557], ["C", 0.8333, 0.1667, 0.3557], ["Si", 1.0, 0.5, 0.3206], ["Si", 0.1667, 0.8333, 0.3206], ["Si", 0.0, 0.0, 0.3206], ["Si", 0.1667, 0.3333, 0.3206], ["Si", 0.3333, 0.6667, 0.3206], ["Si", 0.3333, 0.1667, 0.3206], ["Si", 0.5, 0.5, 0.3206], ["Si", 0.6667, 0.8333, 0.3206], ["Si", 0.5, 1.0, 0.3206], ["Si", 0.6667, 0.3333, 0.3206], ["Si", 0.8333, 0.6667, 0.3206], ["Si", 0.8333, 0.1667, 0.3206], ["C", 0.1667, 0.6667, 0.309], ["C", 0.3333, 0.0, 0.309], ["C", 0.1667, 0.1667, 0.309], ["C", 0.3333, 0.5, 0.309], ["C", 0.5, 0.8333, 0.309], ["C", 0.5, 0.3333, 0.309], ["C", 0.6667, 0.6667, 0.309], ["C", 0.8333, 0.0, 0.309], ["C", 0.6667, 0.1667, 0.309], ["C", 0.8333, 0.5, 0.309], ["C", 0.0, 0.8333, 0.309], ["C", 0.0, 0.3333, 0.309], ["H", 0.1667, 0.6667, 0.2892], ["H", 0.3333, 0.0, 0.2892], ["H", 0.1667, 0.1667, 0.2892], ["H", 0.3333, 0.5, 0.2892], ["H", 0.5, 0.8333, 0.2892], ["H", 0.5, 0.3333, 0.2892], ["H", 0.6667, 0.6667, 0.2892], ["H", 0.8333, 0.0, 0.2892], ["H", 0.6667, 0.1667, 0.2892], ["H", 0.8333, 0.5, 0.2892], ["H", 0.0, 0.8333, 0.2892], ["H", 0.0, 0.3333, 0.2892], ["Si", 0.0003, 0.5015, 0.9987], ["Si", 0.1661, 0.8332, 0.0093], ["Si", 0.0051, 0.9976, 0.9987], ["Si", 0.1668, 0.3292, 0.9988], ["Si", 0.3371, 0.6684, 0.9989], ["Si", 0.3287, 0.1627, 0.9983], ["Si", 0.4985, 0.4987, 0.9983], ["Si", 0.6679, 0.8433, 0.9979], ["Si", 0.4936, 0.9941, 0.999], ["Si", 0.6642, 0.3327, 0.9985], ["Si", 0.8342, 0.6616, 0.9972], ["Si", 0.832, 0.1672, 0.0076], ["C", 0.1674, 0.6655, 0.012], ["C", 0.3333, 0.0007, 0.0126], ["C", 0.166, 0.1646, 0.0115], ["C", 0.3319, 0.4988, 0.0108], ["C", 0.5011, 0.8339, 0.0116], ["C", 0.4979, 0.3312, 0.0107], ["C", 0.6691, 0.6709, 0.0091], ["C", 0.8373, 0.0015, 0.0115], ["C", 0.6623, 0.164, 0.0111], ["C", 0.8327, 0.4977, 0.0109], ["C", 0.9966, 0.8294, 0.0118], ["C", 0.001, 0.3351, 0.0114], ["Si", 0.1667, 0.6655, 0.0472], ["Si", 0.3343, 0.0011, 0.0474], ["Si", 0.1673, 0.1669, 0.046], ["Si", 0.334, 0.4996, 0.0457], ["Si", 0.5003, 0.8326, 0.046], ["Si", 0.4993, 0.3336, 0.0456], ["Si", 0.6665, 0.6668, 0.045], ["Si", 0.8343, 0.9998, 0.0469], ["Si", 0.6651, 0.166, 0.0469], ["Si", 0.8324, 0.4997, 0.0457], ["Si", 0.9981, 0.8325, 0.0471], ["Si", 0.0005, 0.3341, 0.047], ["C", 0.1667, 0.5, 0.0581], ["C", 0.3333, 0.8333, 0.0581], ["C", 0.1667, 1.0, 0.0581], ["C", 0.3333, 0.3333, 0.0581], ["C", 0.5, 0.6667, 0.0581], ["C", 0.5, 0.1667, 0.0581], ["C", 0.6667, 0.5, 0.0581], ["C", 0.8333, 0.8333, 0.0581], ["C", 0.6667, 1.0, 0.0581], ["C", 0.8333, 0.3333, 0.0581], ["C", 0.0, 0.6667, 0.0581], ["C", 0.0, 0.1667, 0.0581], ["Si", 0.1667, 0.5, 0.0932], ["Si", 0.3333, 0.8333, 0.0932], ["Si", 0.1667, 1.0, 0.0932], ["Si", 0.3333, 0.3333, 0.0932], ["Si", 0.5, 0.6667, 0.0932], ["Si", 0.5, 0.1667, 0.0932], ["Si", 0.6667, 0.5, 0.0932], ["Si", 0.8333, 0.8333, 0.0932], ["Si", 0.6667, 1.0, 0.0932], ["Si", 0.8333, 0.3333, 0.0932], ["Si", 0.0, 0.6667, 0.0932], ["Si", 0.0, 0.1667, 0.0932], ["C", 0.1667, 0.6667, 0.1048], ["C", 0.3333, 0.0, 0.1048], ["C", 0.1667, 0.1667, 0.1048], ["C", 0.3333, 0.5, 0.1048], ["C", 0.5, 0.8333, 0.1048], ["C", 0.5, 0.3333, 0.1048], ["C", 0.6667, 0.6667, 0.1048], ["C", 0.8333, 0.0, 0.1048], ["C", 0.6667, 0.1667, 0.1048], ["C", 0.8333, 0.5, 0.1048], ["C", 0.0, 0.8333, 0.1048], ["C", 0.0, 0.3333, 0.1048], ["Si", 0.1667, 0.6667, 0.1397], ["Si", 0.3333, 0.0, 0.1397], ["Si", 0.1667, 0.1667, 0.1397], ["Si", 0.3333, 0.5, 0.1397], ["Si", 0.5, 0.8333, 0.1397], ["Si", 0.5, 0.3333, 0.1397], ["Si", 0.6667, 0.6667, 0.1397], ["Si", 0.8333, 0.0, 0.1397], ["Si", 0.6667, 0.1667, 0.1397], ["Si", 0.8333, 0.5, 0.1397], ["Si", 0.0, 0.8333, 0.1397], ["Si", 0.0, 0.3333, 0.1397], ["C", 1.0, 0.5, 0.1513], ["C", 0.1667, 0.8333, 0.1513], ["C", 0.0, 0.0, 0.1513], ["C", 0.1667, 0.3333, 0.1513], ["C", 0.3333, 0.6667, 0.1513], ["C", 0.3333, 0.1667, 0.1513], ["C", 0.5, 0.5, 0.1513], ["C", 0.6667, 0.8333, 0.1513], ["C", 0.5, 1.0, 0.1513], ["C", 0.6667, 0.3333, 0.1513], ["C", 0.8333, 0.6667, 0.1513], ["C", 0.8333, 0.1667, 0.1513], ["Si", 1.0, 0.5, 0.1863], ["Si", 0.1667, 0.8333, 0.1863], ["Si", 0.0, 0.0, 0.1863], ["Si", 0.1667, 0.3333, 0.1863], ["Si", 0.3333, 0.6667, 0.1863], ["Si", 0.3333, 0.1667, 0.1863], ["Si", 0.5, 0.5, 0.1863], ["Si", 0.6667, 0.8333, 0.1863], ["Si", 0.5, 1.0, 0.1863], ["Si", 0.6667, 0.3333, 0.1863], ["Si", 0.8333, 0.6667, 0.1863], ["Si", 0.8333, 0.1667, 0.1863], ["C", 0.1667, 0.6667, 0.198], ["C", 0.3333, 0.0, 0.198], ["C", 0.1667, 0.1667, 0.198], ["C", 0.3333, 0.5, 0.198], ["C", 0.5, 0.8333, 0.198], ["C", 0.5, 0.3333, 0.198], ["C", 0.6667, 0.6667, 0.198], ["C", 0.8333, 0.0, 0.198], ["C", 0.6667, 0.1667, 0.198], ["C", 0.8333, 0.5, 0.198], ["C", 0.0, 0.8333, 0.198], ["C", 0.0, 0.3333, 0.198], ["H", 0.1667, 0.6667, 0.2178], ["H", 0.3333, 0.0, 0.2178], ["H", 0.1667, 0.1667, 0.2178], ["H", 0.3333, 0.5, 0.2178], ["H", 0.5, 0.8333, 0.2178], ["H", 0.5, 0.3333, 0.2178], ["H", 0.6667, 0.6667, 0.2178], ["H", 0.8333, 0.0, 0.2178], ["H", 0.6667, 0.1667, 0.2178], ["H", 0.8333, 0.5, 0.2178], ["H", 0.0, 0.8333, 0.2178], ["H", 0.0, 0.3333, 0.2178], ["Ba", 1.0, 0.3266, 0.81], ["O", 0.0429, 0.9533, 0.5982], ["O", 0.0802, 0.1939, 0.6567], ["O", 0.7124, 0.527, 0.7641], ["Sr", 0.2315, 0.5032, 0.9385], ["Ba", 0.0548, 0.0421, 0.5556], ["O", 0.1533, 0.3191, 0.5378], ["O", 0.6244, 0.7933, 0.6074], ["Ba", 0.4226, 0.662, 0.8822], ["Ba", 0.1672, 0.6741, 0.6809], ["O", 0.4956, 0.4959, 0.9685], ["Ba", 0.0736, 0.9877, 0.6849], ["Ba", 0.8604, 0.0114, 0.6268], ["O", 0.1162, 0.3937, 0.7166], ["Sr", 0.5244, 0.5474, 0.6287], ["O", 0.4691, 0.9901, 0.97], ["O", 0.5, 0.6267, 0.8339], ["O", 0.1812, 0.6807, 0.7667], ["Ba", 0.7779, 0.2161, 0.8832], ["Sr", 0.7711, 0.4983, 0.6805], ["Ba", 0.6847, 0.0449, 0.5699], ["Ba", 0.3344, 0.6909, 0.804], ["O", 0.8506, 0.6585, 0.9674], ["O", 0.5206, 0.5981, 0.7163], ["Ba", 0.1248, 0.9862, 0.7985], ["Ba", 0.6553, 0.6854, 0.7915], ["O", 0.2896, 0.7529, 0.9172], ["Ba", 0.6698, 0.692, 0.9414], ["O", 0.6785, 0.3355, 0.5379], ["O", 0.2948, 0.1482, 0.7111], ["O", 0.3906, 0.6272, 0.6572], ["O", 0.8496, 0.6631, 0.5375], ["Ba", 0.6243, 0.1291, 0.789], ["Sr", 0.5764, 0.8242, 0.6918], ["O", 0.0209, 0.5114, 0.9692], ["Ba", 0.6944, 0.6762, 0.5705], ["O", 0.9567, 0.3047, 0.9195], ["Sr", 0.298, 0.4968, 0.5662], ["Ba", 0.3209, 0.3946, 0.6862], ["Ba", 0.5404, 0.9671, 0.9282], ["Sr", 0.9374, 0.1347, 0.9501], ["O", 0.5455, 0.3601, 0.6552], ["Ba", 0.4942, 0.1222, 0.6872], ["O", 0.1404, 0.8392, 0.5366], ["O", 0.6236, 0.2417, 0.9139], ["O", 0.1544, 0.614, 0.5935], ["Ba", 0.8019, 0.7508, 0.7321], ["O", 0.3669, 0.3831, 0.5986], ["O", 0.3324, 0.6806, 0.9696], ["O", 0.3754, 0.1463, 0.7838], ["O", 0.8455, 0.9926, 0.7069], ["Sr", 0.7055, 0.2953, 0.624], ["Sr", 0.3166, 0.6032, 0.7394], ["O", 0.997, 0.9775, 0.9694], ["O", 0.6975, 0.855, 0.5383], ["Ba", 0.9205, 0.474, 0.5607], ["O", 0.7604, 0.4958, 0.5948], ["O", 0.7675, 0.1788, 0.8311], ["O", 0.6835, 0.8857, 0.9685], ["O", 0.314, 0.1547, 0.5383], ["O", 0.4481, 0.5242, 0.9148], ["Ba", 0.3034, 0.8639, 0.5685], ["Ba", 0.1072, 0.4098, 0.6256], ["O", 0.317, 0.6736, 0.5379], ["O", 0.2105, 0.8869, 0.6513], ["Sr", 0.8376, 0.425, 0.9387], ["Ba", 0.716, 0.928, 0.8401], ["Sr", 0.5, 0.2945, 0.5682], ["O", 0.3129, 0.137, 0.9691], ["O", 0.6522, 0.0337, 0.6601], ["Ba", 0.3869, 0.3565, 0.8168], ["Ba", 0.0077, 0.7057, 0.6179], ["O", 0.4828, 0.1026, 0.5993], ["Sr", 0.4649, 0.3036, 0.94], ["O", 0.9323, 0.4687, 0.6523], ["O", 0.4946, 0.4987, 0.5397], ["Sr", 0.885, 0.2211, 0.6843], ["Ba", 0.2307, 0.9091, 0.7418], ["O", 0.9697, 0.7104, 0.7048], ["O", 0.6452, 0.9264, 0.8838], ["O", 0.8545, 0.1847, 0.5373], ["Ba", 0.465, 0.355, 0.7477], ["O", 0.4998, 0.0057, 0.5376], ["O", 0.7359, 0.3116, 0.7065], ["Ba", 0.2834, 0.1335, 0.6242], ["O", 0.6621, 0.3234, 0.9689], ["O", 0.3954, 0.5173, 0.7789], ["Ba", 0.9124, 0.4686, 0.7444], ["O", 0.1268, 0.1934, 0.8184], ["Sr", 0.9883, 0.154, 0.7417], ["Ba", 0.4513, 0.8634, 0.6302], ["O", 0.8813, 0.2511, 0.7703], ["O", 0.8709, 0.2196, 0.6043], ["O", 0.5749, 0.8803, 0.7966], ["O", 0.1471, 0.315, 0.9693], ["Ba", 0.1897, 0.8154, 0.9534], ["O", 0.0003, 0.9485, 0.7601], ["O", 0.3757, 0.8336, 0.7118]]}, "definitions": "The barrier for holes is the channel's valence edge less the insulator's, and that for electrons is the insulator's conduction edge less the channel's. By our own rule, the glass's valence edge passes over one filled level for every 20 anions, which in oxides usually puts it 0.2 to 0.7 eV under the highest, and with nitrogen can put it further. Its conduction edge passes over up to as many empty levels that are spread over fewer than ten atoms.", "run_times": ["r²SCAN and HSE06 on the channel's crystal (8 atoms): 8 s on 16 vCPUs (Intel Xeon).", "melt, quench and vibrations of the glass with PET-MAD, 6 runs (92 atoms): 1,122 to 1,205 s each on 4 vCPUs (AMD EPYC, Intel Xeon).", "r²SCAN relaxation of the glass in the DFT code, 6 runs (92 atoms): 292 to 1,151 s each on 16 vCPUs (AMD EPYC, Intel Xeon).", "levels of the glass in the DFT code, once with HSE06 and twice with dielectric-dependent PBE0, 6 runs (92 atoms): 361 to 1,125 s each on 16 vCPUs (AMD EPYC, Intel Xeon).", "melt and quench of the insulator on the channel with PET-MAD, 10 runs (266 atoms): 1,106 to 1,861 s each on 16 vCPUs (AMD EPYC).", "r²SCAN relaxation of the stack in the DFT code, 10 runs (362 atoms): 361 to 1,003 s each on 16 vCPUs (Intel Xeon)."]}